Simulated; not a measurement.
{"formula": "KHg2SeBr8", "space_group": "P-1", "property": "orbital make-up of the electronic states", "method": {"name": "r²SCAN+rVV10, with Löwdin's projections of the states", "program": "our DFT code", "known_error": "In our tests on 61 crystals, our DFT code and VASP agreed within 0.05 eV on a centre and 1 point on a share nine times in ten, but another choice of orbitals often changes a share by 10 to 60% of itself, and typically moves a centre by 0.1 eV, or by 0.3 for an early metal's d and 0.7 for a metal's p."}, "notes": ["Our DFT code projects the states on free atoms' orbitals, made orthogonal by Löwdin's method, and our own script averages over energy, so counts and shares are approximate.", "A shell's centre is the mean energy of the middle 80% of its filled states, over all its element's atoms, and its marks are the means around their 10% and 90% points. Its count includes its share of the bonds, so a formally empty shell has one too.", "Energies are from the valence-band top, and states are counted down to −17 eV. A shell may have gaps between its marks, so its centre is a mean and needn't be a level. Weight in a distant band can pull a mark far out, and the centre too.", "The shares of the highest filled and the lowest empty state are means over any states that are degenerate with them. Those within 0.3 eV can differ, since a flatter band nearby can outweigh that state.", "The rest of the states lies in shells that aren't named, such as most elements' outer s, or in no orbital, as between the atoms. Most metals' empty p shells aren't projected on, so their neighbours' counts and shares take in part of that weight.", "These states are calculated without spin–orbit coupling, which would split Br 4p, Hg 5d and Se 4p.", "The remaining notes are on the crystal's structure and ground state.", "Where the moments lie on non-metals, the gap in r²SCAN+rVV10 can be far narrower than a hybrid functional's.", "r²SCAN+rVV10 can choose the wrong magnetic order, or give one to a crystal that really has none."], "caution": "The crystal's structure or ground state is in some doubt; see the notes after the results.", "structure": {"cell": {"a": 6.741, "b": 7.38, "c": 8.603, "alpha": 83.03, "beta": 69.58, "gamma": 88}, "sites": [["K", "1a", 0, 0, 0], ["Hg", "2i", 0.5163, 0.4869, 0.7385], ["Se", "1b", 0, 0, 0.5], ["Br", "2i", 0.2285, 0.8489, 0.6585], ["Br", "2i", 0.2844, 0.9042, 0.2345], ["Br", "2i", 0.2302, 0.3768, 0.5293], ["Br", "2i", 0.2451, 0.3877, 1.0114]], "relaxed_in": "r²SCAN+rVV10", "starting_structure": "a calculated one from the Alexandria database"}, "values": {"filled_shells": {"K 3p": {"electrons_per_atom": 6.0, "centre_eV": -12.46, "lower_mark_eV": -12.5, "upper_mark_eV": -12.3}, "Hg 5d": {"electrons_per_atom": 9.9, "centre_eV": -6.22, "lower_mark_eV": -6.9, "upper_mark_eV": -5.3}, "Se 4p": {"electrons_per_atom": 3.4, "centre_eV": null, "lower_mark_eV": null, "upper_mark_eV": -0.8}, "Br 4p": {"electrons_per_atom": 5.4, "centre_eV": -1.85, "lower_mark_eV": -4.3, "upper_mark_eV": -0.8}}, "shares_within_0.3_eV_of_the_valence_band_top_percent": {"Br 4p": 61, "Se 4p": 36, "Hg 5d": 1, "the rest": 2}, "shares_within_0.3_eV_of_the_conduction_band_bottom_percent": {"Se 4p": 54, "Br 4p": 43, "Hg 5d": 1, "the rest": 2}, "shares_of_the_highest_filled_state_percent": {"Br 4p": 64, "Se 4p": 34, "Hg 5d": 1, "the rest": 1}, "shares_of_the_lowest_empty_state_percent": {"Se 4p": 56, "Br 4p": 41, "the rest": 3}}, "ground_state": {"method": "r²SCAN+rVV10", "program": "our DFT code", "energy_above_hull_meV_per_atom": 85, "magnetic_order": "antiferromagnetic"}, "notes_on_the_results": {"notes": ["Part of Se 4p lies far down, among the s bands, which pull its lower mark down to −8.6 eV, and can pull its centre too, which comes out at −4.01 eV, so neither is given as a value.", "The highest energy at which K 3p holds most of the states is −12.33 eV, and the next band begins 0.05 eV above that.", "The remaining notes are on the crystal's structure and ground state.", "The crystal's relaxation moved far from the starting structure."]}, "run_times": {"this_property": ["Our DFT code, r²SCAN+rVV10 single point with density of states (24 atoms, 48 k-points, 252-point k-mesh for the density of states, spin-polarised): 9.6 min on 16 vCPUs (Intel Xeon)."]}}